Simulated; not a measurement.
{"formula": "Sc3Nb", "space_group": "Pmm2", "property": "magnetic moments under pressure", "method": {"name": "r²SCAN, from cells of slightly less and more volume with the shape and atoms relaxed, at 0 K", "program": "dft", "known_error": "In our tests of r²SCAN on three strongly magnetic metals, the net moment's fall with pressure was within 12% of the measured one in two of them, but three times too small in YFe₂, and in 29 crystals whose d ln m/d ln V was 1 or more, another meta-GGA found no magnetic order in half, and typically differed by a factor of two in the rest."}, "caution": "The crystal's structure or ground state is in some doubt; see the notes after the results.", "values": {"log_moment_slope_with_log_volume": 1.39, "hydrostatic_bulk_modulus_GPa": 77.6}, "structure": {"cell": {"a": 3.147, "b": 5.029, "c": 5.646}, "sites": [["Sc", "1a", 0, 0, 0], ["Sc", "1b", 0, 0.5, 0.3205], ["Sc", "1c", 0.5, 0, 0.5224], ["Nb", "1d", 0.5, 0.5, 0.8279]], "relaxed_in": "r²SCAN", "starting_structure": "a calculated one from the Alexandria database"}, "ground_state": {"method": "r²SCAN", "program": "dft", "energy_above_hull_meV_per_atom": 122, "magnetic_order": "ferromagnetic", "kind_of_order_is_decided_in_this_method": false}, "notes_on_the_results": {"notes": ["With 2% less and more volume (steps of 0.02 in ln V), and the shape and atoms relaxed, in the same magnetic order, the pressure changes by +1.60 and −1.50 GPa, which is a bulk modulus of 77.6 GPa. Each 1% of volume changes a by 0.33%, b by 0.35% and c by 0.32%.", "The integral of the spin density's size, which is 0.19 μB per atom, changes by −2.79% when squeezed and by +2.79% when stretched, so d ln m/d ln V is 1.39. The net moment changes by −0.013 and +0.013 μB per formula unit.", "The remaining notes are on the crystal's structure and ground state.", "The magnetic order is undecided, since a rougher run with opposed spins, which are slight within the atomic spheres, ended near or below parallel spins and wasn't followed up. DFT often gives a metal weak moments that the real one lacks, so this one's may not be real."]}, "run_times": {"this_property": ["r²SCAN relaxation in a fixed cell, 6 runs (4 atoms, 2,340 k-points, spin-polarised): from 40 s (3 steps) to 89 s (2 steps) on 16 vCPUs, summing to 7.1 min."]}}